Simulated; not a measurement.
{"series": "Ions by the loss of Br from TaClₙBr3, in the gas", "what_changes": "the number of Cl ligands, n", "about": "These values are gathered from the members' own records, and the series may have further members that aren't given here. A pair of members is compared in the methods that have both. The methods disagree on it if two put it in opposite orders, each by more than any stated margin, and it's otherwise too close to tell if one is within that margin. Signs are counted likewise. A percentage is null where the mean size is within the margin. Agreement between methods doesn't show that they're right.", "quantities": [{"quantity": "the threshold at 0 K of dissociative attachment, with the electron on what is lost, in eV", "methods_and_checks": ["A threshold is the least energy that an electron has to bring for the parts at rest, with no barrier or resonance calculated, and a negative one means that the step gives out energy. Single points in PySCF, in a triple-zeta basis with diffuse functions (quadruple zeta for CCSD(T)), on ωB97X-D3(BJ) structures, with a shared spin–orbit shift and, unless the value is vertical, zero-point energy. A member may never have been made. Each ion has the lowest form that any start reached. Other isomers weren't searched for, and may lie lower. Thresholds of attachment aren't checked against measurements."], "members": [{"member": "e⁻ + TaClBr3 → TaClBr2 + Br⁻", "note": "The methods disagree on the spin of TaClBr2: the singlet is lower in ωB97M-V, by up to 0.02 eV. The relaxed TaClBr2 is taken as the triplet in every method.", "ωB97M-V": 0.47, "PBE0-D3(BJ)": 0.57, "r²SCAN-D4": 0.58, "B2GP-PLYP-D3(BJ)": 0.72, "CCSD(T)": 0.49}, {"member": "e⁻ + TaCl2Br3 → TaCl2Br2 + Br⁻", "ωB97M-V": -0.55, "PBE0-D3(BJ)": -0.34, "r²SCAN-D4": -0.27, "B2GP-PLYP-D3(BJ)": -0.16, "CCSD(T)": -0.41}], "agreement": {"margin": 0.05, "all methods": {"on_each_member's_sign": {"agree": 2, "disagree": 0}, "on_each_pair's_order": {"agree": 1, "disagree": 0}}, "PBE0-D3(BJ) against ωB97M-V": {"on_each_member's_sign": {"agree": 2, "disagree": 0}, "on_each_pair's_order": {"agree": 1, "disagree": 0}, "mean_difference": 0.155, "mean_absolute_difference_as_percent_of_the_mean_size": 30.4, "mean_absolute_difference_in_changes_between_members_as_percent_of_their_mean_size": 10.8}, "r²SCAN-D4 against ωB97M-V": {"on_each_member's_sign": {"agree": 2, "disagree": 0}, "on_each_pair's_order": {"agree": 1, "disagree": 0}, "mean_difference": 0.195, "mean_absolute_difference_as_percent_of_the_mean_size": 38.2, "mean_absolute_difference_in_changes_between_members_as_percent_of_their_mean_size": 16.7}, "B2GP-PLYP-D3(BJ) against ωB97M-V": {"on_each_member's_sign": {"agree": 2, "disagree": 0}, "on_each_pair's_order": {"agree": 1, "disagree": 0}, "mean_difference": 0.32, "mean_absolute_difference_as_percent_of_the_mean_size": 62.7, "mean_absolute_difference_in_changes_between_members_as_percent_of_their_mean_size": 13.7}, "CCSD(T) against ωB97M-V": {"on_each_member's_sign": {"agree": 2, "disagree": 0}, "on_each_pair's_order": {"agree": 1, "disagree": 0}, "mean_difference": 0.08, "mean_absolute_difference_as_percent_of_the_mean_size": 15.7, "mean_absolute_difference_in_changes_between_members_as_percent_of_their_mean_size": 11.8}}}, {"quantity": "the threshold at 0 K of dissociative ionisation, in eV", "methods_and_checks": ["A threshold is the least energy that an electron has to bring for the parts at rest, with no barrier or resonance calculated, and a negative one means that the step gives out energy. Single points in PySCF, in a triple-zeta basis with diffuse functions (quadruple zeta for CCSD(T)), on ωB97X-D3(BJ) structures, with a shared spin–orbit shift and, unless the value is vertical, zero-point energy. A member may never have been made. Each ion has the lowest form that any start reached. Other isomers weren't searched for, and may lie lower. The check that follows covers only the members that are marked as within it. On 16 measured thresholds of dissociative ionisation (of halomethanes, three hydrides and three carbonyls), ωB97M-V is off by a mean of 0.25 eV (2.1%), which passes the limit of 3% that was set beforehand, as do its trends."], "members": [{"member": "e⁻ + TaClBr3 → TaClBr2⁺ + Br + 2 e⁻", "ωB97M-V": 11.1, "PBE0-D3(BJ)": 11.15, "r²SCAN-D4": 11.13, "B2GP-PLYP-D3(BJ)": 11.14, "CCSD(T)": 11.05}, {"member": "e⁻ + TaCl2Br3 → TaCl2Br2⁺ + Br + 2 e⁻", "ωB97M-V": 9.83, "PBE0-D3(BJ)": 9.92, "r²SCAN-D4": 9.94, "B2GP-PLYP-D3(BJ)": 9.93, "CCSD(T)": 9.85}], "agreement": {"margin": 0.05, "all methods": {"on_each_member's_sign": {"agree": 2, "disagree": 0}, "on_each_pair's_order": {"agree": 1, "disagree": 0}}, "PBE0-D3(BJ) against ωB97M-V": {"on_each_member's_sign": {"agree": 2, "disagree": 0}, "on_each_pair's_order": {"agree": 1, "disagree": 0}, "mean_difference": 0.07, "mean_absolute_difference_as_percent_of_the_mean_size": 0.7, "mean_absolute_difference_in_changes_between_members_as_percent_of_their_mean_size": 3.1}, "r²SCAN-D4 against ωB97M-V": {"on_each_member's_sign": {"agree": 2, "disagree": 0}, "on_each_pair's_order": {"agree": 1, "disagree": 0}, "mean_difference": 0.07, "mean_absolute_difference_as_percent_of_the_mean_size": 0.7, "mean_absolute_difference_in_changes_between_members_as_percent_of_their_mean_size": 6.3}, "B2GP-PLYP-D3(BJ) against ωB97M-V": {"on_each_member's_sign": {"agree": 2, "disagree": 0}, "on_each_pair's_order": {"agree": 1, "disagree": 0}, "mean_difference": 0.07, "mean_absolute_difference_as_percent_of_the_mean_size": 0.7, "mean_absolute_difference_in_changes_between_members_as_percent_of_their_mean_size": 4.7}, "CCSD(T) against ωB97M-V": {"on_each_member's_sign": {"agree": 2, "disagree": 0}, "on_each_pair's_order": {"agree": 1, "disagree": 0}, "mean_difference": -0.015, "mean_absolute_difference_as_percent_of_the_mean_size": 0.3, "mean_absolute_difference_in_changes_between_members_as_percent_of_their_mean_size": 5.5}}}, {"quantity": "the threshold at 0 K of dissociative attachment, with the electron on what remains, in eV", "methods_and_checks": ["A threshold is the least energy that an electron has to bring for the parts at rest, with no barrier or resonance calculated, and a negative one means that the step gives out energy. Single points in PySCF, in a triple-zeta basis with diffuse functions (quadruple zeta for CCSD(T)), on ωB97X-D3(BJ) structures, with a shared spin–orbit shift and, unless the value is vertical, zero-point energy. A member may never have been made. Each ion has the lowest form that any start reached. Other isomers weren't searched for, and may lie lower. Thresholds of attachment aren't checked against measurements."], "members": [{"member": "e⁻ + TaClBr3 → TaClBr2⁻ + Br", "ωB97M-V": 2.09, "PBE0-D3(BJ)": 2.22, "r²SCAN-D4": 2.37, "B2GP-PLYP-D3(BJ)": 2.44, "CCSD(T)": 2.15}, {"member": "e⁻ + TaCl2Br3 → TaCl2Br2⁻ + Br", "ωB97M-V": 0.6, "PBE0-D3(BJ)": 0.99, "r²SCAN-D4": 1.2, "B2GP-PLYP-D3(BJ)": 1.2, "CCSD(T)": 0.87}], "agreement": {"margin": 0.05, "all methods": {"on_each_member's_sign": {"agree": 2, "disagree": 0}, "on_each_pair's_order": {"agree": 1, "disagree": 0}}, "PBE0-D3(BJ) against ωB97M-V": {"on_each_member's_sign": {"agree": 2, "disagree": 0}, "on_each_pair's_order": {"agree": 1, "disagree": 0}, "mean_difference": 0.26, "mean_absolute_difference_as_percent_of_the_mean_size": 19.3, "mean_absolute_difference_in_changes_between_members_as_percent_of_their_mean_size": 17.4}, "r²SCAN-D4 against ωB97M-V": {"on_each_member's_sign": {"agree": 2, "disagree": 0}, "on_each_pair's_order": {"agree": 1, "disagree": 0}, "mean_difference": 0.44, "mean_absolute_difference_as_percent_of_the_mean_size": 32.7, "mean_absolute_difference_in_changes_between_members_as_percent_of_their_mean_size": 21.5}, "B2GP-PLYP-D3(BJ) against ωB97M-V": {"on_each_member's_sign": {"agree": 2, "disagree": 0}, "on_each_pair's_order": {"agree": 1, "disagree": 0}, "mean_difference": 0.475, "mean_absolute_difference_as_percent_of_the_mean_size": 35.3, "mean_absolute_difference_in_changes_between_members_as_percent_of_their_mean_size": 16.8}, "CCSD(T) against ωB97M-V": {"on_each_member's_sign": {"agree": 2, "disagree": 0}, "on_each_pair's_order": {"agree": 1, "disagree": 0}, "mean_difference": 0.165, "mean_absolute_difference_as_percent_of_the_mean_size": 12.3, "mean_absolute_difference_in_changes_between_members_as_percent_of_their_mean_size": 14.1}}}]}